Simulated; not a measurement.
{"formula": "KCoF3", "space_group": "Pm-3m", "property": "the electronic and static permittivities, Born charges and optical vibrations at Γ", "method": {"name": "the dielectric response, starting from the crystal as relaxed in PBE+U (U = 3.32 eV on Co)", "program": "our DFT code", "run_in": "PBE+U", "as_run": ["Our DFT code calculated the response to a field and the vibrations at Γ by perturbation theory in PBE+U, for the relaxed crystal, in its magnetic order and averaged over that order's domains."], "by_quantity": ["birefringence: PBE+U, of the electrons alone, at long wavelengths; in size", "refractive index: PBE+U, of the electrons alone, at long wavelengths"], "in_general": "Perturbation theory gives the electronic permittivity and, except in most magnets, the Born charges. Where it can't take the ground state's functional, another stands in. Harmonic vibrations give the ions' part. Against measurements, r²SCAN's electronic permittivity was typically 5% off (HSE06's 2%), at worst 31% high or 66% low, and the top frequency 3%. Across 120 crystals, r²SCAN's static permittivity was typically 4% off below 20, and 21% above. Our DFT code gives the electrons' response and force constants. A repeat uses VASP. Our own scripts take slopes where runs give only forces or Berry phases, impose symmetry and sum rules, find the modes, and apply Gonze and Lee's formulas."}, "notes": ["Our DFT code calculated the response to a field and the vibrations at Γ by perturbation theory in PBE+U, for the relaxed crystal, in its magnetic order and averaged over that order's domains."], "structure": {"cell": {"a": 4.137}, "sites": [["K", "1a", 0, 0, 0], ["Co", "1b", 0.5, 0.5, 0.5], ["F", "3c", 0, 0.5, 0.5]], "relaxed_in": "PBE+U (U = 3.32 eV on Co)", "starting_structure": "a measured one from the Crystallography Open Database"}, "values": {"electronic_permittivity": 2.45, "static_permittivity": 8.8, "refractive_index": 1.565, "birefringence": 0, "lowest_optical_vibration_at_Γ_in_cm⁻¹": 112, "highest_vibration_at_Γ_without_the_longitudinal_shift_in_cm⁻¹": 385, "highest_vibration_at_Γ_with_the_longitudinal_shift_in_cm⁻¹": 474}, "notes_on_the_results": {"notes": ["Electronic permittivity ε∞, with the ions held: 2.45. Well below the gap and above the vibrations, the mean gives a refractive index of 1.565.", "Born charges in e, as means over directions: K +1.20, Co +2.30, F −1.17 (principal values −1.85, −0.82 and −0.82).", "Static permittivity, with the ions free and the cell held: 8.85. Of the 6.40 that the ions add to the mean, 3.48 comes from the vibration at 112 cm⁻¹ (kinetic energy 74% K and 16% F), 1.99 from that at 204 cm⁻¹ (60% F and 40% Co) and 0.92 from that at 385 cm⁻¹ (87% F and 13% Co). The polar vibrations' mean frequency, weighted by what each adds and taken over inverse squares, is 139 cm⁻¹.", "Optical vibrations at Γ, without the longitudinal shift, in cm⁻¹: 112* (×3), 154 (×3), 204* (×3), 385* (×3). Those marked * are infrared-active. The lowest one's kinetic energy is 74% K and 16% F, and the highest one's 87% F and 13% Co. With the field that a long polar wave brings, the highest frequency in any direction is 474 cm⁻¹, and that vibration's kinetic energy is 76% F and 22% Co."]}, "run_times": {"this_calculation": ["Our DFT code, PBE+U DFPT Γ-point phonons, permittivity and Born charges with their ground state (10 atoms, 4×4×4 k-mesh, spin-polarised): 58 s on 16 vCPUs (Intel Xeon)."]}}